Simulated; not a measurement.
{"formula": "TeO2", "space_group": "Pbca", "property": "point defect", "of": {"defect": "interstitial O"}, "method": {"name": "r²SCAN+rVV10 supercell at one k-point, searched from several starting structures in PBEsol, corrected for its size, and set against HSE06's band edges", "program": "VASP 6.6.1, with our DFT code for the band edges and the permittivity, and pydefect 0.10.1 for the correction", "known_error": "This sort of defect wasn't checked systematically, but donors' levels deeper than 0.1 eV were 0.4 eV from measured ones on average, and anion vacancies' 0.6 eV; formation energies were 0.5 eV off for Schottky and Frenkel pairs, nearly all in halides, and a like calculation of neutral oxygen vacancies was 0.8 eV off."}, "notes": ["Charges from 0 to −2 were calculated, in a supercell of 96 atoms whose images lie 11.2 Å apart. There, at one mean-value k-point, away from Γ, VASP relaxed eleven defect structures with PBEsol, and then, with r²SCAN+rVV10, the best at each charge that the defect held. A relaxation stops, often at its first step in the second functional, once it is predicted to gain under 4 meV more in the first or 8 meV in the second, and that gain is counted. One that runs out of steps may have up to 50 meV left. The size correction (after Kumagai and Oba) uses a static permittivity of 8 to 23 by axis.", "Only its likeliest places were calculated, so a lower one may have been missed. Only the nearest neighbours are listed, so longer bonds may be left out. HSE06 often makes so wide a gap too narrow, by a few tenths of an eV or, in the widest, by over 2 eV, so levels may lie further from one edge or both than is given, and one just inside the true gap may be missed. The edges' error also passes into the formation energies of charged states, and of those with a shallow or localised carrier.", "The remaining notes are on the crystal's structure and ground state.", "A real form can lie above another if it is made at high pressure or temperature. DFT can also misrank two forms, as r²SCAN puts rutile above anatase, and hcp Co above bcc.", "The gap in r²SCAN+rVV10 is typically 20 to 30% too narrow, by our tests."], "structure": {"cell": {"a": 5.359, "b": 5.61, "c": 12.159}, "sites": [["Te", "8c", 0.0205, 0.123, 0.1177], ["O", "8c", 0.139, 0.1697, 0.9715], ["O", "8c", 0.2137, 0.0808, 0.6666]], "relaxed_in": "r²SCAN+rVV10", "starting_structure": "a measured one from the Crystallography Open Database"}, "values": {"host_band_gap_eV": 3.29, "stable_charges": [0, -2], "further_charges_may_be_stable": true, "transition_levels": [{"charges": "0/-2", "above_valence_band_eV": 1.91, "below_conduction_band_eV": 1.39}], "formation_energy_with_fermi_level_at_valence_band_top_eV": {"0": 1.62, "-2": 5.43}, "formation_energy_with_fermi_level_in_mid_gap_eV": 1.62, "growth_for_these_energies": {"favours_the_defect": "most", "chemical_potentials_from_elements_at_0_K_eV": {"O": -1.1}, "in_equilibrium_with": ["O₂ gas at 1000 K and 1 bar"]}, "opposite_growth": {"chemical_potentials_from_elements_at_0_K_eV": {"O": -1.67}, "in_equilibrium_with": ["elemental Te"], "adds_to_formation_energy_eV": 0.57}}, "ground_state": {"method": "r²SCAN+rVV10", "program": "our DFT code", "energy_above_hull_meV_per_atom": 7, "magnetic_order": "none"}, "notes_on_the_results": {"notes": ["Aligned by the mean electrostatic potential, HSE06's valence-band top lies 0.47 eV below r²SCAN+rVV10's, and its conduction-band bottom 0.28 eV above r²SCAN+rVV10's, whose gap is 2.55 eV with the supercell's settings. These values leave out spin–orbit coupling, which narrows the ground state's gap by 0.07 eV. Unless it is said below, a deep level stays put while those edges move, so its depth changes by that edge's shift.", "The level (0/−2) takes more than one electron at once (negative U), and there the charge −1 lies 0.43 eV higher with its hole self-trapped (and its self-interaction taken out).", "At a charge of −2, it has 2 Te at 1.95 to 2.08 Å, and one O atom has moved 0.8 Å away from it. At a charge of 0, it has 1 Te at 1.80 Å.", "From its element at 0 K, whatever else that would form, it costs 1.10 eV less.", "The following capture's numbers are only for information, and aren't settled, since one of its two states is never stable. At a charge of −1 the defect can capture an electron from the conduction-band bottom, which frees 1.82 eV. The atoms then move, by 4.5 amu^½ Å in mass-weighted distance, and give 1.09 eV to phonons, so the emission peaks at 0.73 eV. Of that relaxation, 0.31 eV is the correction for the cell's size, mostly for the ions' polarisation beyond it. The motion and its forces are only those within the cell. By the forces that set off that motion, the phonons' mean energy is 57 meV, and so the Huang–Rhys factor is 19. That makes the band 0.59 eV wide at half its height in the cold, and 0.66 eV at 300 K. The two states' parabolas cross 0.12 eV up, which is the classical barrier to capture without light. Any error in HSE06's gap passes into these energies. This capture is at the level (−1/−2), 1.47 eV above the valence-band top and 1.82 eV below the conduction-band bottom. That isn't among the levels above, since the state at a charge of −1 misses being stable by 0.43 eV where it comes nearest. In that state the hole traps itself. 25% of its orbital is on one Te, with 41% in all on three O nearby. The Te's 5 bonds to O, of 1.95 to 2.45 Å, change by between −0.15 and +0.01 Å. At one O, the angle between its two bonds opens from 131° to 141°. Another bond of 2.56 Å, between one O and one Te, shortens by 0.32 Å.", "No run was made at a positive charge, since the search stops where PBEsol shows no level of the defect's own for more holes, so such a state isn't ruled out.", "With the Fermi level at the valence-band top, the formation energy is 3.96 eV at a charge of −1. By these runs that charge is never stable.", "O₂ is taken as no richer than at 1000 K and 1 bar, and all else is at 0 K. With the Fermi level less than 0.58 eV below the conduction-band bottom its energy is below zero, so it would form until it had pushed the Fermi level back.", "The remaining notes are on the crystal's structure and ground state.", "The crystal lies 7 meV per atom above another structure of this formula, a measured one (COD 1530871) in space group P4_32_12, whose strongest bonds, judged by their lengths, form a three-dimensional network."]}, "run_times": {"this_property": ["Our DFT code, r²SCAN single point, 2 runs (24 atoms): 9 s (24 k-points) and 24 s (100 k-points) on 4 vCPUs (AMD EPYC).", "Our DFT code, r²SCAN single point with band energies (24 atoms, 24 k-points, bands at 70 k-points): 13 s on 16 vCPUs (AMD EPYC).", "Our DFT code, r²SCAN single point with band energies, 2 runs (24 atoms): 12 s (24 k-points, bands at 12 k-points) and 24 s (64 k-points, bands at 4 k-points) on 4 vCPUs (AMD EPYC).", "Our DFT code, HSE06 single point with band energies (24 atoms, 24 k-points, bands at 1 k-point): 91 s on 16 vCPUs (AMD EPYC).", "Our DFT code, r²SCAN DFPT Γ-point phonons, permittivity and Born charges with their ground state (24 atoms, 48 k-points, further k-points of its own for the field's response): 84 s on 16 vCPUs (AMD EPYC).", "pydefect, finite-size charge corrections, 13 runs: 2 to 4 s each on 4 vCPUs (AMD EPYC), summing to 41 s.", "Its runs, timed or not, include those on the perfect crystal, and any on an element, but not those behind its hull of competing phases."]}}